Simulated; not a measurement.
{"formula": "V2ZnAl", "space_group": "P4/mmm", "property": "magnetocrystalline anisotropy and orbital moments", "method": {"name": "r²SCAN with spin–orbit coupling, in the projected form, by second variation, summed by tetrahedra, without the spins' canting", "program": "dft", "known_error": "On 20 ferromagnetic metals in our tests, given their measured structures and orders, it had the measured easy direction for 16 and the anisotropy constant within a factor of two for 10, but another order can reverse its sign. r²SCAN has no unique form for spins that can tilt. On 60 random magnets with small cells, in the DFT code but with smearing, older PAW data and coarser k-meshes, the spin–orbit part in its multicollinear form, which we trust less, differed from the projected form's by a median of 21%, and had the other sign for 6."}, "notes": ["In the calculated order, spins are opposed in all of the V–V pairs at 2.64 Å and in none at 3.74 Å. The real crystal's pattern can be another.", "The anisotropy is for 0 K, and includes the dipolar energy. We haven't tested the orbital moments against measurements.", "The remaining notes are on the crystal's structure and ground state.", "r²SCAN can give a metal moments that are too large, or that the real one lacks, and can choose the wrong order.", "r²SCAN's large moments on V made several metals' volumes over 5% too large in our tests."], "values": {"anisotropy_constant_MJ_per_m3": 0.35, "anisotropy_energy_meV_per_magnetic_atom": 0.063, "easy_axis": "c", "direction_is_clear_of_the_k_point_error": true, "orbital_moments_μB": {"spins along c": {"V": -0.019}, "spins along a": {"V": -0.016}}}, "structure": {"cell": {"a": 3.736, "c": 4.069}, "sites": [["V", "2e", 0, 0.5, 0.5], ["Zn", "1a", 0, 0, 0], ["Al", "1c", 0.5, 0.5, 0]], "relaxed_in": "r²SCAN", "starting_structure": "a calculated one from the Alexandria database"}, "ground_state": {"method": "r²SCAN", "program": "dft", "energy_above_hull_meV_per_atom": 0, "magnetic_order": "antiferromagnetic"}, "notes_on_the_results": {"notes": ["Spin–orbit coupling is added to the collinear state by second variation. In r²SCAN the spin moments within atomic spheres are V ±1.67 μB.", "The easy axis is c. Spins at right angles to it, along a, cost 0.063 meV per magnetic atom more, so K = 0.354 MJ/m³, to within about 0.002 from the k-points and how they are summed.", "In meV per magnetic atom, the energy along a less that along c is made of +0.043 from spin–orbit coupling in second variation with smearing, +0.001 from removing the smearing and +0.019 from the dipolar fields between the atoms (without a sample's shape). Half the change in each element's spin–orbit energy is V +0.042, Zn +0.001, Al +0.001. That splits what two elements cause together equally between them, and would add up to the first part if second order were exact.", "Orbital moments are means over a site's atoms, projected on orthogonalised (Löwdin) atomic orbitals, in second variation, and positive where parallel to the atom's spin.", "The dipolar part is summed over the spin density of the run without spin–orbit coupling. It leaves out each atom's field on itself, taking an atom to be all the points that lie nearest to it. With touching spheres as the atoms, it would be +0.022 meV per magnetic atom, in place of +0.019.", "In its projected form, r²SCAN sees the spin density only along the direction that is being tested, so a tilt of the spins away from that direction has no exchange field. Symmetry lets the spins cant when they lie along some of these directions. The projected form leaves out the energy of that canting, which can exceed the whole anisotropy, and reverse its sign.", "The finest k-mesh has 3,456 points. The directions' energies are summed on it by tetrahedra, which have no smearing but converge more slowly with the k-mesh. The density, the spin and orbital moments and the elements' shares have a Gaussian smearing of 0.1 eV. The PAW data and the cutoff, of 429 eV, are the defaults of the DFT code."]}, "run_times": {"this_property": ["r²SCAN single point (8 atoms, 432 k-points, spin-polarised): 12 s on 4 vCPUs (Intel Xeon).", "NumPy and SciPy, dipolar sum over the spin density: 3 s on 4 vCPUs (Intel Xeon).", "r²SCAN single point with force-theorem magnetic anisotropy, continued from the converged state (8 atoms, 432 k-points, 3,456-point k-mesh for the non-self-consistent bands, spin-polarised): 3.4 min on 4 vCPUs (Intel Xeon).", "Together these used 14 vCPU-minutes."]}}